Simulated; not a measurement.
{"formula": "LiAsTeO6", "space_group": "P-31c", "property": "refractive index and optical absorption", "method": {"name": "r²SCAN by independent particles, moved to HSE06's gap, without excitons, local fields, phonons or spin–orbit coupling", "program": "dft", "known_error": "In our tests on 54 crystals with direct gaps over 1.2 eV, it missed the refractive index measured below the gap by 3% on average, while Abbe numbers were about a quarter too high, and absorption near the edge was often only half the measured."}, "notes": ["If p, d or f levels of Te form a band edge, spin–orbit coupling mixes them, which can brighten a weak or forbidden transition, though not one that parity forbids, and can shrink the spread between polarisations.", "The remaining notes are on the crystal's structure and ground state.", "The gap in r²SCAN is typically 20 to 30% too narrow, by our tests."], "values": {"refractive_index_at_long_wavelengths": 1.84, "electronic_permittivity": 3.4, "refractive_index_at_589_nm": 1.87, "refractive_index_at_589_nm_by_polarisation": {"across c": 1.9, "along c": 1.8}, "birefringence_at_long_wavelengths": 0.103, "birefringence_at_589_nm": 0.108, "abbe_number": 47, "onset_of_direct_absorption_at_1_per_μm_eV": 5.04, "onset_above_band_gap_eV": 0.34, "onset_of_direct_absorption_at_10_per_μm_eV": 5.81, "direct_absorption_at_589_nm_per_μm": 0, "efficiency_of_an_ideal_solar_cell_0.5_μm_thick_by_direct_absorption_percent": 0.0}, "structure": {"cell": {"a": 4.957, "c": 9.433}, "sites": [["Li", "2b", 0, 0, 0], ["As", "2c", "1/3", "2/3", 0.25], ["Te", "2d", "2/3", "1/3", 0.25], ["O", "12i", 0.0137, 0.3744, 0.1395]], "relaxed_in": "r²SCAN", "starting_structure": "a calculated one from the Alexandria database"}, "ground_state": {"method": "r²SCAN", "program": "dft", "energy_above_hull_meV_per_atom": 0, "magnetic_order": "none"}, "notes_on_the_results": {"notes": ["Every transition is moved up by 1.23 eV, which makes the least direct gap 4.91 eV, as in HSE06. The band gap in HSE06 is 4.70 eV, and without phonons nothing is absorbed between the two.", "The transition across r²SCAN's least direct gap, at Γ, is forbidden or nearly so: its Kane energy 2|p|²/m is under 0.01 eV. The first transition at that point whose mean Kane energy is 1 eV or more lies 0.11 eV higher.", "Some polarisation reaches 1 per μm at 5.01 eV, and at 5.27 eV all of them do, a spread of 0.26 eV. By axis, it is first reached at 5.27 eV across c and 5.01 eV along c.", "Up to 12 eV, the mean ε₂, smoothed by 0.1 eV, has peaks of 2.3 at 6.5 eV, 6.0 at 11.0 eV and 5.6 at 11.8 eV.", "The onsets share the error of HSE06's gap. In our tests on crystals other than halides to which it gave 4 to 6 eV, HSE06 missed 14 measured band gaps by 0.4 eV on average, nearly always too narrow, and 28 edges of absorption by as much, either way."]}, "run_times": {"this_property": ["HSE06 single point with band energies (18 atoms, 32 k-points, bands at 1 k-point): 12 s on 16 vCPUs (AMD EPYC).", "r²SCAN single point with independent-particle optics (18 atoms, 108 k-points, 118 bands, k·p interpolation between the k-points): 48 s on 4 vCPUs (Intel Xeon).", "r²SCAN single point with independent-particle optics (18 atoms, 108 k-points, 1 k-point for the optics, 29 empty bands): 14 s on 4 vCPUs (Intel Xeon).", "Together these used 7.3 vCPU-minutes."]}}